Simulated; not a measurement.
{"material": "amorphous Lu₂O₃ on Ga₂AsSb", "family": "amorphous insulators on silicon, germanium and other cubic channels", "design": {"channel": "Ga2AsSb", "host": "Lu", "guest": null, "share": 0.5, "nitrogen": 0}, "what": "one periodic stack of amorphous Lu₂O₃ and Ga₂AsSb(001), with two interfaces", "formula": "Ga48Lu56As20O96Sb20", "method": "A stack is periodic, with two abrupt interfaces on Ga₂AsSb(001), and has no native oxide, interlayer, hydrogen or fixed charge. Both of the channel's faces end in Ga. The insulator has just enough extra anions to take the electrons of the faces' cut bonds. The channel is an unstrained, ordered cell of eight atoms, and not a random alloy. The insulator was melted and quenched between the faces by the learned potential PET-MAD, with every mass set to 25 u, under restraints that keep the channel whole, its back bonds free of anions, the anions apart and the film unpolarised. Then r²SCAN relaxed it for up to about eight steps at one k-point, with the channel's inner planes held, and lined up the two sides by the potentials at their atoms. The insulator's edges are medians over 6 cells of the glass alone, which PET-MAD quenched and r²SCAN relaxed. They are from PBE0 with 1/ε∞ of exact exchange, in one snapshot of PET-MAD's zero-point and 300 K vibrations. The channel's edges are HSE06's at r²SCAN's lattice, with the valence edge raised as spin–orbit coupling raises r²SCAN's. The code is our DFT code, but for the channel's lattice and spin–orbit shift and the glass's ε∞, which are VASP's.", "check_against_measurements": {"summary": "This method failed its check, against internal photoemission from one group on 12 channels and photoemission from seven groups on silicon. Between channels, a change in the insulator's conduction edge over the channel's valence edge was 0.68 eV off (root mean square), where 0.5 was allowed and predicting no change gives 0.70. A change of insulator was 0.69 eV off for electrons, against 0.64, and 0.87 for holes, against 0.92. Without silica, both were about twice as far off as predicting no change. Against internal photoemission, the conduction edges of insulators other than silica lay 0.5 eV too low on silicon, on average, and 0.5 eV too high on germanium. Barriers for holes were 0.7 eV too high on average, and Al₂O₃'s and HfO₂'s on silicon 0.9 to 2.3 eV too high. Nine of the alloy channels weren't compared, SiGe among them. The channel's gap, which the barrier for electrons subtracts, is unchecked, as are the density, the permittivity and the bonds.", "properties": {}}, "caveats": ["The potential feels no long-range field, and it sets where the ions near the interface end up, and so the interface's dipole. Melting eight pairs again in r²SCAN moved their mean barriers by up to 0.7 eV, and the standard errors leave that out.", "A stack has a gap if r²SCAN gives it over 0.3 eV at its one k-point. The others are averaged in, and the mean is unsound if they are the majority.", "By our own rule, a cell is partly crystallised if its cations' strongest Bragg peak is over half a perfect crystal's. Glassy ones have 0.15 to 0.4 of it, and some lie between.", "The hybrid's gaps of these glasses can miss those of real films by about 2 eV either way. Silica's is 9.9 eV against a measured 8.9 (Afanas'ev and Stesmans, 2000)."], "this_stack": {"electron_barrier_ev": 2.151, "hole_barrier_ev": 2.938, "r2scan_gap_at_one_k_point_ev": 1.232}, "mean_of_all_stacks": {"electron_barrier_ev": 2.14, "hole_barrier_ev": 2.95, "percent_with_a_gap": 90.0}, "partly_crystallised": false, "strongest_bragg_peak_of_the_cations": 0.247, "mean_atom_of_the_channel_faces": {"bonds_to_insulator_anions": 2.0, "bonds_to_insulator_cations": 0.062, "bonds_along_the_face": 0.0, "share_with_under_four_bonds": 0.062}, "largest_force_left_ev_angstrom": 0.067, "quench_ps": 13.8, "structure_from_learned_potential": {"lattice_angstrom": [[11.814, 0.0, 0.0], [0.0, 11.814, 0.0], [0.0, 0.0, 32.043]], "sites_fractional": [["Ga", 0.9746, 0.0003, 0.4788], ["Ga", 0.2752, 0.2977, 0.4592], ["Ga", 0.9637, 0.4593, 0.4433], ["Ga", 0.2597, 0.7806, 0.4621], ["Ga", 0.4905, 0.9935, 0.4572], ["Ga", 0.759, 0.261, 0.4537], ["Ga", 0.5179, 0.4592, 0.4595], ["Ga", 0.7474, 0.7989, 0.4645], ["As", 0.1301, 0.3799, 0.4108], ["Sb", 0.3647, 0.1331, 0.4144], ["As", 0.1139, 0.8762, 0.418], ["Sb", 0.3836, 0.6212, 0.4229], ["As", 0.6286, 0.3642, 0.407], ["Sb", 0.8854, 0.1154, 0.4159], ["As", 0.6241, 0.8865, 0.4134], ["Sb", 0.8623, 0.6406, 0.4182], ["Ga", 0.0108, 0.246, 0.368], ["Ga", 0.2324, 0.9938, 0.3705], ["Ga", 0.0124, 0.7508, 0.3702], ["Ga", 0.25, 0.513, 0.3691], ["Ga", 0.5052, 0.2445, 0.3663], ["Ga", 0.7455, 0.0055, 0.3678], ["Ga", 0.504, 0.7456, 0.3707], ["Ga", 0.7408, 0.5045, 0.368], ["As", 0.125, 0.125, 0.3226], ["Sb", 0.375, 0.375, 0.3226], ["As", 0.125, 0.625, 0.3226], ["Sb", 0.375, 0.875, 0.3226], ["As", 0.625, 0.125, 0.3226], ["Sb", 0.875, 0.375, 0.3226], ["As", 0.625, 0.625, 0.3226], ["Sb", 0.875, 0.875, 0.3226], ["Ga", 0.0087, 0.0, 0.2765], ["Ga", 0.2413, 0.25, 0.2765], ["Ga", 0.0087, 0.5, 0.2765], ["Ga", 0.2413, 0.75, 0.2765], ["Ga", 0.5087, 0.0, 0.2765], ["Ga", 0.7413, 0.25, 0.2765], ["Ga", 0.5087, 0.5, 0.2765], ["Ga", 0.7413, 0.75, 0.2765], ["As", 0.125, 0.375, 0.2304], ["Sb", 0.375, 0.125, 0.2304], ["As", 0.125, 0.875, 0.2304], ["Sb", 0.375, 0.625, 0.2304], ["As", 0.625, 0.375, 0.2304], ["Sb", 0.875, 0.125, 0.2304], ["As", 0.625, 0.875, 0.2304], ["Sb", 0.875, 0.625, 0.2304], ["Ga", 0.0087, 0.25, 0.1843], ["Ga", 0.2413, 0.0, 0.1843], ["Ga", 0.0087, 0.75, 0.1843], ["Ga", 0.2413, 0.5, 0.1843], ["Ga", 0.5087, 0.25, 0.1843], ["Ga", 0.7413, 0.0, 0.1843], ["Ga", 0.5087, 0.75, 0.1843], ["Ga", 0.7413, 0.5, 0.1843], ["As", 0.125, 0.125, 0.1383], ["Sb", 0.375, 0.375, 0.1383], ["As", 0.125, 0.625, 0.1383], ["Sb", 0.375, 0.875, 0.1383], ["As", 0.625, 0.125, 0.1383], ["Sb", 0.875, 0.375, 0.1383], ["As", 0.625, 0.625, 0.1383], ["Sb", 0.875, 0.875, 0.1383], ["Ga", 0.0025, 0.0099, 0.0938], ["Ga", 0.2475, 0.24, 0.0901], ["Ga", 0.0046, 0.5016, 0.0917], ["Ga", 0.2367, 0.7555, 0.0923], ["Ga", 0.5135, 0.9974, 0.0902], ["Ga", 0.7397, 0.2525, 0.0907], ["Ga", 0.5021, 0.5086, 0.0921], ["Ga", 0.7438, 0.7453, 0.0913], ["As", 0.1186, 0.3691, 0.0495], ["Sb", 0.3781, 0.1095, 0.0396], ["As", 0.1149, 0.8848, 0.0495], ["Sb", 0.3741, 0.641, 0.0444], ["As", 0.6157, 0.3804, 0.0457], ["Sb", 0.8795, 0.1346, 0.043], ["As", 0.6378, 0.8766, 0.0446], ["Sb", 0.8643, 0.6141, 0.0413], ["Ga", 0.0254, 0.2493, 0.9946], ["Ga", 0.2049, 0.0152, 0.9973], ["Ga", 0.9806, 0.7745, 0.007], ["Ga", 0.2621, 0.4727, 0.0125], ["Ga", 0.4876, 0.2731, 0.9991], ["Ga", 0.7856, 0.9751, 0.9984], ["Ga", 0.5146, 0.7624, 0.9975], ["Ga", 0.6918, 0.5224, 0.9964], ["O", 0.8648, 0.8872, 0.4882], ["O", 0.5844, 0.5624, 0.8661], ["Lu", 0.1886, 0.833, 0.82], ["O", 0.2965, 0.5488, 0.8102], ["O", 0.3119, 0.9225, 0.6942], ["O", 0.2305, 0.7869, 0.5215], ["O", 0.2048, 0.3242, 0.7971], ["O", 0.8256, 0.0728, 0.6454], ["Lu", 0.5924, 0.9472, 0.9209], ["O", 0.4032, 0.4335, 0.8777], ["O", 0.5945, 0.2167, 0.6197], ["O", 0.3923, 0.4794, 0.6421], ["O", 0.7226, 0.9105, 0.6918], ["O", 0.6792, 0.765, 0.5171], ["O", 0.0218, 0.203, 0.5934], ["Lu", 0.1014, 0.1638, 0.5365], ["O", 0.2012, 0.9519, 0.9429], ["Lu", 0.6897, 0.0191, 0.7496], ["O", 0.35, 0.1493, 0.6574], ["O", 0.508, 0.4668, 0.7683], ["Lu", 0.6817, 0.6664, 0.6295], ["O", 0.6796, 0.0398, 0.5735], ["O", 0.015, 0.8592, 0.6972], ["O", 0.3435, 0.2069, 0.8482], ["O", 0.5069, 0.9424, 0.6362], ["O", 0.1802, 0.7767, 0.7526], ["Lu", 0.7443, 0.8276, 0.8286], ["Lu", 0.4757, 0.8176, 0.6848], ["Lu", 0.334, 0.8739, 0.9029], ["Lu", 0.8827, 0.4362, 0.9113], ["O", 0.1755, 0.2937, 0.9049], ["Lu", 0.0251, 0.8766, 0.9224], ["O", 0.2079, 0.1447, 0.7374], ["O", 0.2251, 0.5555, 0.5785], ["O", 0.7066, 0.4714, 0.9419], ["O", 0.9406, 0.9413, 0.587], ["Lu", 0.1035, 0.8762, 0.5673], ["O", 0.9191, 0.3912, 0.8402], ["O", 0.8182, 0.8788, 0.7691], ["Lu", 0.9016, 0.5144, 0.787], ["O", 0.3281, 0.6893, 0.9114], ["Lu", 0.0536, 0.5764, 0.5642], ["Lu", 0.7699, 0.2739, 0.8252], ["O", 0.6147, 0.6537, 0.9757], ["O", 0.1321, 0.1447, 0.976], ["O", 0.661, 0.8135, 0.8882], ["Lu", 0.6369, 0.5595, 0.8024], ["O", 0.8732, 0.6475, 0.7403], ["Lu", 0.4094, 0.0864, 0.7243], ["O", 0.6185, 0.9725, 0.8112], ["O", 0.0959, 0.3293, 0.6671], ["Lu", 0.2273, 0.1281, 0.8073], ["O", 0.3948, 0.3817, 0.4801], ["O", 0.3709, 0.0156, 0.7892], ["O", 0.8583, 0.6181, 0.9119], ["Lu", 0.4305, 0.3017, 0.6322], ["Lu", 0.4809, 0.8686, 0.795], ["O", 0.8655, 0.372, 0.4716], ["Lu", 0.4918, 0.1227, 0.8315], ["Lu", 0.5791, 0.1821, 0.5489], ["O", 0.8024, 0.6448, 0.826], ["Lu", 0.9423, 0.5661, 0.6837], ["Lu", 0.1539, 0.325, 0.7319], ["Lu", 0.3808, 0.3697, 0.81], ["O", 0.8329, 0.7033, 0.6634], ["O", 0.5252, 0.715, 0.5931], ["O", 0.9412, 0.2922, 0.9484], ["Lu", 0.838, 0.1559, 0.9173], ["Lu", 0.5693, 0.8896, 0.5745], ["O", 0.7956, 0.2937, 0.5864], ["O", 0.4984, 0.2766, 0.941], ["O", 0.0366, 0.4565, 0.7491], ["O", 0.6157, 0.7341, 0.7837], ["O", 0.1204, 0.6089, 0.6914], ["Lu", 0.3286, 0.4134, 0.5462], ["O", 0.6371, 0.4905, 0.496], ["Lu", 0.3974, 0.6127, 0.8594], ["Lu", 0.7793, 0.4033, 0.5316], ["O", 0.3879, 0.8906, 0.5696], ["O", 0.9348, 0.1147, 0.5179], ["Lu", 0.1555, 0.1173, 0.9051], ["Lu", 0.7295, 0.7509, 0.7249], ["Lu", 0.874, 0.8973, 0.6525], ["Lu", 0.9537, 0.3623, 0.6151], ["Lu", 0.3146, 0.9793, 0.6275], ["O", 0.4478, 0.2268, 0.7682], ["O", 0.1393, 0.0221, 0.6544], ["O", 0.0421, 0.6571, 0.8006], ["Lu", 0.6866, 0.6484, 0.913], ["O", 0.1191, 0.7669, 0.8786], ["O", 0.9482, 0.4423, 0.5512], ["O", 0.9883, 0.0495, 0.9066], ["O", 0.6868, 0.5199, 0.5866], ["O", 0.4704, 0.8566, 0.9543], ["O", 0.8364, 0.427, 0.6615], ["O", 0.4673, 0.3172, 0.5662], ["Lu", 0.8544, 0.1131, 0.5806], ["O", 0.361, 0.79, 0.8367], ["O", 0.731, 0.8224, 0.6031], ["O", 0.0751, 0.173, 0.8424], ["O", 0.356, 0.6852, 0.6946], ["O", 0.1175, 0.9913, 0.5089], ["O", 0.5209, 0.9213, 0.7339], ["O", 0.5655, 0.3805, 0.6839], ["O", 0.2245, 0.4903, 0.9577], ["Lu", 0.1974, 0.7633, 0.6823], ["Lu", 0.3228, 0.3575, 0.9295], ["O", 0.2559, 0.3291, 0.6043], ["Lu", 0.1648, 0.6267, 0.925], ["O", 0.2055, 0.9838, 0.8585], ["O", 0.2766, 0.4479, 0.7182], ["O", 0.6958, 0.2494, 0.5063], ["Lu", 0.8395, 0.8275, 0.5509], ["O", 0.5846, 0.1304, 0.7075], ["O", 0.7292, 0.1846, 0.7693], ["Lu", 0.0988, 0.3577, 0.8505], ["Lu", 0.181, 0.5827, 0.759], ["Lu", 0.5848, 0.6108, 0.5394], ["O", 0.7425, 0.4261, 0.7802], ["O", 0.3757, 0.8885, 0.468], ["O", 0.2252, 0.0648, 0.5749], ["Lu", 0.3368, 0.704, 0.5714], ["O", 0.9902, 0.7375, 0.555], ["O", 0.5938, 0.6722, 0.688], ["O", 0.0293, 0.5261, 0.6244], ["O", 0.0698, 0.9555, 0.7851], ["O", 0.4898, 0.0469, 0.5135], ["O", 0.4158, 0.5783, 0.5326], ["O", 0.0579, 0.5204, 0.8861], ["O", 0.3588, 0.3587, 0.9969], ["O", 0.4645, 0.9982, 0.882], ["Lu", 0.4472, 0.5246, 0.7027], ["Lu", 0.1684, 0.1892, 0.6339], ["O", 0.2145, 0.805, 0.6154], ["O", 0.8969, 0.8814, 0.9752], ["O", 0.8186, 0.1131, 0.8524], ["Lu", 0.5868, 0.3763, 0.8968], ["Lu", 0.6458, 0.0631, 0.6493], ["Lu", 0.6859, 0.3747, 0.6326], ["Lu", 0.2095, 0.4779, 0.6455], ["Lu", 0.9825, 0.7961, 0.7588], ["Lu", 0.9668, 0.0271, 0.8379], ["O", 0.9149, 0.8552, 0.8593], ["O", 0.7584, 0.3065, 0.893], ["O", 0.5833, 0.2874, 0.8376], ["O", 0.7255, 0.0434, 0.95], ["Lu", 0.6031, 0.303, 0.7448], ["O", 0.0664, 0.7328, 0.9619], ["Lu", 0.3134, 0.9768, 0.5216], ["Lu", 0.146, 0.9854, 0.718], ["Lu", 0.964, 0.6715, 0.8615], ["O", 0.2092, 0.2885, 0.511]]}, "structure_after_r2scan": {"lattice_angstrom": [[11.814, 0.0, 0.0], [0.0, 11.814, 0.0], [0.0, 0.0, 32.043]], "sites_fractional": [["Ga", 0.9772, 0.9992, 0.4794], ["Ga", 0.2744, 0.2974, 0.4598], ["Ga", 0.9647, 0.459, 0.444], ["Ga", 0.2622, 0.7781, 0.463], ["Ga", 0.4909, 0.9902, 0.4572], ["Ga", 0.7578, 0.261, 0.4532], ["Ga", 0.5169, 0.4587, 0.46], ["Ga", 0.7482, 0.8007, 0.4647], ["As", 0.1301, 0.379, 0.4108], ["Sb", 0.3662, 0.1326, 0.4154], ["As", 0.1161, 0.8749, 0.4188], ["Sb", 0.3849, 0.6204, 0.4233], ["As", 0.6276, 0.3645, 0.4071], ["Sb", 0.8855, 0.1153, 0.4168], ["As", 0.625, 0.8863, 0.413], ["Sb", 0.8637, 0.6412, 0.4193], ["Ga", 0.0093, 0.2448, 0.3681], ["Ga", 0.2335, 0.9944, 0.3709], ["Ga", 0.013, 0.7513, 0.3704], ["Ga", 0.2499, 0.5128, 0.3692], ["Ga", 0.5048, 0.244, 0.3663], ["Ga", 0.7465, 0.0065, 0.3678], ["Ga", 0.5043, 0.7454, 0.3707], ["Ga", 0.7416, 0.5049, 0.3687], ["As", 0.125, 0.125, 0.3226], ["Sb", 0.375, 0.375, 0.3226], ["As", 0.125, 0.625, 0.3226], ["Sb", 0.375, 0.875, 0.3226], ["As", 0.625, 0.125, 0.3226], ["Sb", 0.875, 0.375, 0.3226], ["As", 0.625, 0.625, 0.3226], ["Sb", 0.875, 0.875, 0.3226], ["Ga", 0.0087, 0.0, 0.2765], ["Ga", 0.2413, 0.25, 0.2765], ["Ga", 0.0087, 0.5, 0.2765], ["Ga", 0.2413, 0.75, 0.2765], ["Ga", 0.5087, 0.0, 0.2765], ["Ga", 0.7413, 0.25, 0.2765], ["Ga", 0.5087, 0.5, 0.2765], ["Ga", 0.7413, 0.75, 0.2765], ["As", 0.125, 0.375, 0.2304], ["Sb", 0.375, 0.125, 0.2304], ["As", 0.125, 0.875, 0.2304], ["Sb", 0.375, 0.625, 0.2304], ["As", 0.625, 0.375, 0.2304], ["Sb", 0.875, 0.125, 0.2304], ["As", 0.625, 0.875, 0.2304], ["Sb", 0.875, 0.625, 0.2304], ["Ga", 0.0087, 0.25, 0.1843], ["Ga", 0.2413, 0.0, 0.1843], ["Ga", 0.0087, 0.75, 0.1843], ["Ga", 0.2413, 0.5, 0.1843], ["Ga", 0.5087, 0.25, 0.1843], ["Ga", 0.7413, 0.0, 0.1843], ["Ga", 0.5087, 0.75, 0.1843], ["Ga", 0.7413, 0.5, 0.1843], ["As", 0.125, 0.125, 0.1383], ["Sb", 0.375, 0.375, 0.1383], ["As", 0.125, 0.625, 0.1383], ["Sb", 0.375, 0.875, 0.1383], ["As", 0.625, 0.125, 0.1383], ["Sb", 0.875, 0.375, 0.1383], ["As", 0.625, 0.625, 0.1383], ["Sb", 0.875, 0.875, 0.1383], ["Ga", 0.0036, 0.009, 0.0939], ["Ga", 0.2485, 0.2383, 0.0905], ["Ga", 0.0062, 0.4996, 0.0922], ["Ga", 0.2386, 0.7539, 0.0924], ["Ga", 0.5145, 0.9961, 0.0906], ["Ga", 0.7419, 0.2507, 0.0908], ["Ga", 0.503, 0.5077, 0.0921], ["Ga", 0.7446, 0.7433, 0.0916], ["As", 0.1199, 0.3661, 0.0503], ["Sb", 0.3789, 0.1073, 0.0402], ["As", 0.1172, 0.8836, 0.0504], ["Sb", 0.3737, 0.6379, 0.044], ["As", 0.6181, 0.3783, 0.0468], ["Sb", 0.881, 0.1322, 0.043], ["As", 0.6382, 0.8742, 0.0453], ["Sb", 0.8658, 0.6111, 0.0423], ["Ga", 0.0302, 0.2452, 0.9952], ["Ga", 0.2076, 0.0115, 0.9979], ["Ga", 0.9834, 0.7709, 0.0093], ["Ga", 0.2644, 0.4673, 0.013], ["Ga", 0.4906, 0.2698, 0.0008], ["Ga", 0.7867, 0.97, 0.9996], ["Ga", 0.5164, 0.7581, 0.9984], ["Ga", 0.6948, 0.5188, 0.9978], ["O", 0.8648, 0.8877, 0.4891], ["O", 0.5868, 0.5562, 0.8674], ["Lu", 0.1871, 0.8241, 0.8212], ["O", 0.3008, 0.5382, 0.8124], ["O", 0.3154, 0.9152, 0.695], ["O", 0.2327, 0.7814, 0.5224], ["O", 0.2196, 0.3106, 0.799], ["O", 0.8282, 0.0682, 0.6456], ["Lu", 0.5944, 0.9393, 0.9216], ["O", 0.4069, 0.4267, 0.8804], ["O", 0.5984, 0.2125, 0.6205], ["O", 0.3961, 0.4715, 0.6433], ["O", 0.7262, 0.9058, 0.6929], ["O", 0.6787, 0.7657, 0.5171], ["O", 0.0242, 0.2001, 0.5949], ["Lu", 0.1058, 0.1614, 0.538], ["O", 0.2038, 0.9479, 0.9438], ["Lu", 0.6933, 0.0117, 0.7514], ["O", 0.3524, 0.1441, 0.6591], ["O", 0.5126, 0.4596, 0.7691], ["Lu", 0.6798, 0.6642, 0.6295], ["O", 0.6826, 0.0369, 0.5741], ["O", 0.0178, 0.85, 0.6968], ["O", 0.3518, 0.1959, 0.8516], ["O", 0.51, 0.9379, 0.6372], ["O", 0.1849, 0.7734, 0.7529], ["Lu", 0.7489, 0.8196, 0.8301], ["Lu", 0.4776, 0.8138, 0.686], ["Lu", 0.3338, 0.8654, 0.9038], ["Lu", 0.8874, 0.4291, 0.9117], ["O", 0.1758, 0.2893, 0.9032], ["Lu", 0.0262, 0.8712, 0.9243], ["O", 0.2152, 0.1365, 0.7393], ["O", 0.2307, 0.551, 0.5802], ["O", 0.7069, 0.4658, 0.9435], ["O", 0.9426, 0.9368, 0.5872], ["Lu", 0.1063, 0.8732, 0.5675], ["O", 0.9184, 0.3858, 0.8424], ["O", 0.8214, 0.8717, 0.7703], ["Lu", 0.9041, 0.5067, 0.7881], ["O", 0.3305, 0.681, 0.9139], ["Lu", 0.0601, 0.5732, 0.5631], ["Lu", 0.7724, 0.2678, 0.8271], ["O", 0.6193, 0.6512, 0.9773], ["O", 0.1394, 0.1434, 0.9765], ["O", 0.6645, 0.8057, 0.8892], ["Lu", 0.6403, 0.5524, 0.8038], ["O", 0.8757, 0.6381, 0.7405], ["Lu", 0.4136, 0.0808, 0.7258], ["O", 0.6247, 0.9653, 0.8131], ["O", 0.0996, 0.327, 0.6697], ["Lu", 0.2341, 0.1213, 0.8094], ["O", 0.3947, 0.3797, 0.4808], ["O", 0.377, 0.0098, 0.7907], ["O", 0.8624, 0.6119, 0.9136], ["Lu", 0.4337, 0.2942, 0.633], ["Lu", 0.4842, 0.8627, 0.7982], ["O", 0.8647, 0.3714, 0.4709], ["Lu", 0.4991, 0.1159, 0.8329], ["Lu", 0.5824, 0.1777, 0.5489], ["O", 0.8071, 0.637, 0.8269], ["Lu", 0.9411, 0.5685, 0.6813], ["Lu", 0.1639, 0.3186, 0.7345], ["Lu", 0.3908, 0.3615, 0.8129], ["O", 0.8325, 0.7025, 0.6634], ["O", 0.5273, 0.7121, 0.5932], ["O", 0.9445, 0.287, 0.9494], ["Lu", 0.8403, 0.149, 0.919], ["Lu", 0.5722, 0.8882, 0.5739], ["O", 0.7991, 0.2908, 0.5866], ["O", 0.5024, 0.2698, 0.9429], ["O", 0.0536, 0.4435, 0.7605], ["O", 0.6194, 0.7266, 0.7852], ["O", 0.1197, 0.6004, 0.6942], ["Lu", 0.332, 0.4092, 0.5473], ["O", 0.6382, 0.4863, 0.4964], ["Lu", 0.4, 0.6053, 0.8618], ["Lu", 0.7806, 0.3999, 0.5313], ["O", 0.3898, 0.8878, 0.5706], ["O", 0.939, 0.1126, 0.519], ["Lu", 0.1564, 0.1125, 0.9055], ["Lu", 0.7315, 0.7454, 0.7259], ["Lu", 0.877, 0.8935, 0.6527], ["Lu", 0.9568, 0.3611, 0.6143], ["Lu", 0.3168, 0.9743, 0.6287], ["O", 0.4548, 0.2196, 0.7699], ["O", 0.142, 0.018, 0.6565], ["O", 0.0481, 0.6574, 0.8019], ["Lu", 0.6904, 0.6416, 0.9144], ["O", 0.1226, 0.7605, 0.8811], ["O", 0.9503, 0.4414, 0.551], ["O", 0.9903, 0.0445, 0.9084], ["O", 0.6885, 0.5176, 0.5868], ["O", 0.4712, 0.8503, 0.9547], ["O", 0.8399, 0.4264, 0.6609], ["O", 0.4693, 0.3111, 0.5668], ["Lu", 0.857, 0.1094, 0.581], ["O", 0.3598, 0.7815, 0.8381], ["O", 0.7328, 0.8203, 0.6036], ["O", 0.0759, 0.1679, 0.842], ["O", 0.3583, 0.678, 0.6942], ["O", 0.1203, 0.9878, 0.5097], ["O", 0.5243, 0.9137, 0.7363], ["O", 0.5711, 0.3757, 0.6846], ["O", 0.2222, 0.4781, 0.9582], ["Lu", 0.1992, 0.7543, 0.6827], ["Lu", 0.3237, 0.3464, 0.9303], ["O", 0.2578, 0.323, 0.6055], ["Lu", 0.1656, 0.6194, 0.9272], ["O", 0.203, 0.9767, 0.859], ["O", 0.2818, 0.4445, 0.7195], ["O", 0.6979, 0.2462, 0.5064], ["Lu", 0.8422, 0.8225, 0.5511], ["O", 0.5884, 0.1244, 0.7088], ["O", 0.7337, 0.1774, 0.7708], ["Lu", 0.1017, 0.3541, 0.8486], ["Lu", 0.187, 0.578, 0.7614], ["Lu", 0.5871, 0.6095, 0.539], ["O", 0.7465, 0.4182, 0.7807], ["O", 0.3787, 0.8841, 0.4691], ["O", 0.2265, 0.0601, 0.5764], ["Lu", 0.3398, 0.7007, 0.5721], ["O", 0.993, 0.7332, 0.5553], ["O", 0.5955, 0.6668, 0.6892], ["O", 0.0342, 0.525, 0.6239], ["O", 0.0679, 0.9474, 0.7854], ["O", 0.494, 0.0411, 0.5143], ["O", 0.418, 0.5754, 0.533], ["O", 0.0608, 0.5142, 0.8867], ["O", 0.3632, 0.3562, 0.9977], ["O", 0.4669, 0.9847, 0.8812], ["Lu", 0.4525, 0.5188, 0.7035], ["Lu", 0.1692, 0.1854, 0.6364], ["O", 0.2163, 0.8008, 0.6161], ["O", 0.899, 0.8765, 0.9772], ["O", 0.8211, 0.1064, 0.8539], ["Lu", 0.5899, 0.3709, 0.8992], ["Lu", 0.649, 0.0584, 0.6504], ["Lu", 0.689, 0.3724, 0.6323], ["Lu", 0.2132, 0.4716, 0.6471], ["Lu", 0.9855, 0.7897, 0.7584], ["Lu", 0.9696, 0.0204, 0.839], ["O", 0.9169, 0.8491, 0.8619], ["O", 0.7603, 0.2994, 0.895], ["O", 0.5858, 0.2835, 0.839], ["O", 0.7267, 0.0368, 0.951], ["Lu", 0.6084, 0.2964, 0.7454], ["O", 0.0709, 0.7283, 0.9647], ["Lu", 0.3171, 0.9743, 0.5224], ["Lu", 0.1518, 0.9776, 0.7198], ["Lu", 0.9674, 0.6654, 0.8629], ["O", 0.2085, 0.2904, 0.5119]]}, "definitions": "The barrier for holes is the channel's valence edge less the insulator's, and that for electrons is the insulator's conduction edge less the channel's. By our own rule, the glass's valence edge passes over one filled level for every 20 anions, which in oxides usually puts it 0.2 to 0.7 eV under the highest, and with nitrogen can put it further. Its conduction edge passes over up to as many empty levels that are spread over fewer than ten atoms.", "run_times": ["r²SCAN and HSE06 on the channel's crystal in our DFT code (8 atoms): 91 s on 16 vCPUs (AMD EPYC).", "melt, quench and vibrations of the glass with PET-MAD, 6 runs (100 atoms): 776 to 1,995 s each on 4 vCPUs (AMD EPYC, Intel Xeon).", "r²SCAN relaxation of the glass in our DFT code, 6 runs (100 atoms): 135 to 831 s each on 16 vCPUs (AMD EPYC).", "levels of the glass in our DFT code, once with HSE06 and twice with dielectric-dependent PBE0, 6 runs (100 atoms): 531 to 915 s each on 16 vCPUs (AMD EPYC, Intel Xeon).", "melt and quench of the insulator on the channel with PET-MAD, 10 runs (240 atoms): 574 to 1,626 s each on 16 vCPUs (AMD EPYC, Intel Xeon).", "r²SCAN relaxation of the stack in our DFT code, 10 runs (240 atoms): 296 to 1,118 s each on 16 vCPUs (AMD EPYC, Intel Xeon)."]}